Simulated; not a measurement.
{"formula": "K3NaMnCl6", "space_group": "R-3c", "property": "lattice thermal conductivity", "of": {"temperature_K": 300}, "method": {"name": "the phonons' Boltzmann equation with three-phonon, four-phonon and isotope scattering but none by spins, and wave-like tunnelling between branches, on forces from r²SCAN+U+rVV10", "program": "The DFT code, phono3py 4.13 and FourPhonon 1.3, with our own scripts for the force constants", "known_error": "In our test of r²SCAN near 300 K on 7 crystals with such strongly damped phonons, it was typically a factor of 1.4 from the measured value, and mostly too low. None of those was a metal or a magnet, or held hydrogen."}, "notes": ["The conductivity is a mean over directions, for the perfect lattice as it is at 0 K, whether or not that survives to this temperature.", "The force constants were fitted to the forces in 64 randomly displaced supercells, with Born charges found by perturbation theory with PBEsol+U, on the crystal as relaxed in that, with a U of 3.9 eV on Mn.", "The forces are those of the antiferromagnetic state that was calculated, at 0 K. Heat that the spins carry is left out, and so is their scattering of phonons. That scattering would lower the lattice's part, above all where the spins are disordered. In our test at 300 K, MnF₂, MnO and MnTe, and NiO and Fe₂O₃ with a U, came out at 0.7 to 1.4 times their measured conductivities, but Cr₂O₃ at 3.4 times.", "The strongest bonds set the cubic forces' share, which says little of a loosely held atom.", "The carriers' medians are weighted by the heat that each mode carries, and that of the free path needn't be the product of the other two. These medians follow whichever modes still carry the heat, so more scattering can raise them.", "Branches are counted from the lowest at each wavevector.", "The phonons' mesh has 375 wavevectors, and a listed mode's share of the heat is that of all its equivalent wavevectors together. The modes nearest Γ also stand for the longer waves that the mesh misses, so their shares, and those of the lowest frequencies, depend on the mesh.", "Tunnelling between branches is in the conductivity, and is left out of the shares of the heat and of the medians.", "The heat capacity and the diffusivity too are the vibrations' alone.", "Wavevectors q are in the reciprocal axes of the conventional cell.", "The remaining notes are on the crystal's structure and ground state.", "In our tests on five chlorides and bromides, the gap in r²SCAN with a U was up to 1.5 eV too narrow.", "r²SCAN+U+rVV10 can choose the wrong magnetic order, or give one to a crystal that really has none."], "caution": "Some of these results are doubtful; see the notes after them.", "values": {"conductivity_W_per_m_K": 0.86, "conductivity_by_axis_W_per_m_K": {"a": 0.79, "b": 0.79, "c": 0.99}, "isotopically_pure_conductivity_W_per_m_K": 0.86, "conductivity_in_100_nm_grains_W_per_m_K": 0.78, "conductivity_by_axis_within_one_100_nm_grain_W_per_m_K": {"a": 0.72, "b": 0.72, "c": 0.89}, "frequency_below_which_heat_is_carried_in_100_nm_grains_cm-1": {"50%": 45, "90%": 129}, "percent_of_heat_by_the_lowest_three_branches_in_100_nm_grains": 67, "lattice_thermal_diffusivity_mm2_per_s": 0.56, "isochoric_heat_capacity_MJ_per_m3_K": 1.54, "heat_carriers": {"median_free_path_nm": 9.0, "median_speed_km_per_s": 2.2, "median_lifetime_ps": 3.5, "percent_of_heat_capacity_that_carries_half_the_heat": 0.82}, "frequency_below_which_heat_is_carried_cm-1": {"50%": 39, "90%": 118}, "percent_of_heat_by_frequency_cm-1": {"0 to 20": 13, "20 to 40": 37, "40 to 60": 23, "60 to 80": 9, "80 to 100": 5, "100 to 120": 3, "120 to 140": 2, "140 to 160": 3, "over 160": 5}, "percent_of_heat_by_branch": {"1": 21, "2": 24, "3": 26, "4": 2, "5": 4, "6": 1, "7 to 66": 22}, "modes_that_carry_the_most_heat": [{"branch": 3, "at": "q = (1/5, 0, 0)", "equivalent_wavevectors": 6, "frequency_cm-1": 26, "speed_km_per_s": 4.0, "lifetime_ps": 8.5, "percent_of_heat": 5.5}, {"branch": 1, "at": "q = (1/5, 0, 0)", "equivalent_wavevectors": 6, "frequency_cm-1": 15, "speed_km_per_s": 2.3, "lifetime_ps": 16, "percent_of_heat": 3.5}, {"branch": 2, "at": "q = (1/5, 0, 0)", "equivalent_wavevectors": 6, "frequency_cm-1": 15, "speed_km_per_s": 2.3, "lifetime_ps": 15, "percent_of_heat": 3.3}, {"branch": 3, "at": "q = (0, 0, 1/5)", "equivalent_wavevectors": 2, "frequency_cm-1": 21, "speed_km_per_s": 4.4, "lifetime_ps": 17, "percent_of_heat": 3.2}, {"branch": 3, "at": "q = (1/5, 0, 1/5)", "equivalent_wavevectors": 6, "frequency_cm-1": 33, "speed_km_per_s": 3.9, "lifetime_ps": 6.4, "percent_of_heat": 3.1}, {"branch": 3, "at": "q = (0, 1/5, 1/5)", "equivalent_wavevectors": 6, "frequency_cm-1": 33, "speed_km_per_s": 3.9, "lifetime_ps": 5.5, "percent_of_heat": 2.7}, {"branch": 2, "at": "q = (0, 1/5, 1/5)", "equivalent_wavevectors": 6, "frequency_cm-1": 20, "speed_km_per_s": 2.5, "lifetime_ps": 13, "percent_of_heat": 2.5}, {"branch": 2, "at": "q = (1/5, 0, 1/5)", "equivalent_wavevectors": 6, "frequency_cm-1": 20, "speed_km_per_s": 2.5, "lifetime_ps": 12, "percent_of_heat": 2.4}], "heat_capacity_weighted_anharmonic_linewidth_percent_of_frequency": 5.2, "cubic_forces_at_classical_thermal_displacements_percent_of_harmonic": 27, "four_phonon_percent_of_heat_carrying_phonons_scattering": 11, "tunnelling_percent_of_conductivity": 34}, "structure": {"cell": {"a": 11.932, "c": 13.778}, "sites": [["K", "18e", 0.3793, 0, 0.25], ["Na", "6a", 0, 0, 0.25], ["Mn", "6b", 0, 0, 0], ["Cl", "36f", 0.0282, 0.1834, 0.3898]], "relaxed_in": "r²SCAN+U+rVV10 (U = 1.7 eV on Mn)", "starting_structure": "a measured one from the Crystallography Open Database"}, "ground_state": {"method": "r²SCAN+U+rVV10", "program": "dft", "energy_above_hull_meV_per_atom": 0, "magnetic_order": "antiferromagnetic", "kind_of_order_is_decided_in_this_method": false}, "notes_on_the_results": {"notes": ["The conductivity would be 9% higher without four-phonon scattering, and unchanged in the relaxation-time approximation.", "Our own correction for the longest sound waves, which phono3py's mesh samples poorly, gives 9% of the conductivity.", "The grains' walls are taken to scatter every phonon. The conductivity in grains includes 0.29 W/(m K) of tunnelling, which was calculated again with the walls' scattering added to the modes' widths. The values by axis within one grain include tunnelling.", "Tunnelling isn't calculated again for the mean values without four-phonon scattering and with one isotope of each element, but is held at 0.29 W/(m K).", "By the fitted force constants, the lowest optical mode at Γ is 62 cm⁻¹, with 55% of its kinetic energy on Cl, 24% on K and 21% on Na; and the lowest mode of the waves that double the cell, at q = (1/2, 0, 1/2), is 44 cm⁻¹, moving the atoms mostly perpendicular to c, with 52% of its kinetic energy on Cl, 29% on K and 12% on Mn. A mode can be low because its atoms are heavy, so these shares needn't show which atom is held most loosely.", "At 300 K its phonons are strongly damped. Heat then also shifts their frequencies, which is left out, and can change the value by a third or more.", "A separate calculation of its harmonic spectrum, by frozen waves, found no imaginary mode at its own wavevectors.", "The remaining notes are on the crystal's structure and ground state.", "The magnetic order is undecided, since the lowest states are too close to rank with confidence.", "The gap depends on the order: in r²SCAN+U+rVV10 and on the same k-points, another state, with a net moment of 5.0 μB per formula unit, has a gap that is 0.17 eV narrower."]}, "run_times": {"this_property": ["Drawing of randomly displaced supercells: 2 s on 4 vCPUs (AMD EPYC).", "r²SCAN+U+rVV10 single point, 68 runs (spin-polarised): from 9 s (88 atoms, 1 k-point) to 54 s (110 atoms, 4 k-points) on 16 vCPUs (AMD EPYC), summing to 29 min.", "PBEsol+U single point (22 atoms, 3×3×3 k-mesh, spin-polarised): 15 s on 4 vCPUs (AMD EPYC).", "PBEsol+U single point (22 atoms, 80 k-points, spin-polarised): 13 s on 16 vCPUs (AMD EPYC).", "PBEsol+U relaxation (22 atoms, 3×3×3 k-mesh, spin-polarised, 4 steps): 9 s on 16 vCPUs (AMD EPYC).", "PBEsol+U single point with band energies, 2 runs (22 atoms, 80 k-points, spin-polarised): 10 s (bands at 25 k-points) and 21 s (bands at 34 k-points) on 16 vCPUs (AMD EPYC).", "PBEsol+U DFPT permittivity and Born charges with their ground state (22 atoms, 3×3×3 k-mesh, further k-points of its own for the field's response, spin-polarised): 43 s on 16 vCPUs (AMD EPYC).", "phono3py and FourPhonon, phonon Boltzmann transport with three-phonon scattering and randomly sampled four-phonon processes, after a fit of force constants to given forces (22 atoms, 375 three-phonon q-points): 6.2 min on 16 vCPUs (AMD EPYC).", "Together these used 9.7 vCPU-hours."]}}